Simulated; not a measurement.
{"formula": "CrBe2", "space_group": "P6_3/mmc", "property": "lattice thermal conductivity", "of": {"temperature_K": 300}, "method": {"name": "the phonons' Boltzmann equation with three-phonon, four-phonon and isotope scattering but none by spins, and wave-like tunnelling between branches, on forces from r²SCAN", "program": "The DFT code, phono3py 4.13 and FourPhonon 1.3, with our own scripts for the force constants", "known_error": "In our test of r²SCAN near 300 K on 44 crystals that are bonded in three dimensions, it lay typically 13% above single crystals' measured values and 50% above polycrystals', and one in ten was off by a factor of 2. None of those was a metal or a magnet, or held hydrogen."}, "notes": ["The conductivity is a mean over directions, for the perfect lattice as it is at 0 K, whether or not that survives to this temperature.", "The force constants were fitted to the forces in 62 randomly displaced supercells, with Born charges found by perturbation theory with PBEsol+U, on the crystal as relaxed in that, with a U of 2.8 eV on Cr.", "The forces are those of the antiferromagnetic state that was calculated, at 0 K. Heat that the spins carry is left out, and so is their scattering of phonons. That scattering would lower the lattice's part, above all where the spins are disordered. In our test at 300 K, MnF₂, MnO and MnTe, and NiO and Fe₂O₃ with a U, came out at 0.7 to 1.4 times their measured conductivities, but Cr₂O₃ at 3.4 times.", "The strongest bonds set the cubic forces' share, which says little of a loosely held atom.", "The carriers' medians are weighted by the heat that each mode carries, and that of the free path needn't be the product of the other two. These medians follow whichever modes still carry the heat, so more scattering can raise them.", "Branches are counted from the lowest at each wavevector.", "The phonons' mesh has 847 wavevectors, and a listed mode's share of the heat is that of all its equivalent wavevectors together. The modes nearest Γ also stand for the longer waves that the mesh misses, so their shares, and those of the lowest frequencies, depend on the mesh.", "The grains' walls are taken to scatter every phonon. The values by axis within one grain include tunnelling.", "An element's sites are numbered in the order in which the structure lists them.", "The heat capacity and the diffusivity too are the vibrations' alone.", "Wavevectors q are in the reciprocal axes of the conventional cell.", "The remaining notes are on the crystal's structure and ground state.", "A real form can lie above another if it is made at high pressure or temperature. DFT can also misrank two forms, as r²SCAN puts rutile above anatase, and hcp Co above bcc.", "r²SCAN puts the magnetic metals Cr, Fe and Co too low in energy beside many of their compounds, so one that has been made can seem unstable, most of all where that element is among its competing phases.", "In an intermetallic compound, boride, carbide or silicide of a transition metal, the gap in r²SCAN can be too wide as well as too narrow.", "r²SCAN can choose the wrong magnetic order, or give one to a crystal that really has none."], "caution": "The crystal's structure or ground state is in some doubt; see the notes after the results.", "values": {"conductivity_W_per_m_K": 46, "conductivity_by_axis_W_per_m_K": {"a": 44, "b": 44, "c": 50}, "isotopically_pure_conductivity_W_per_m_K": 47, "conductivity_in_100_nm_grains_W_per_m_K": 20, "conductivity_by_axis_within_one_100_nm_grain_W_per_m_K": {"a": 19, "b": 19, "c": 24}, "frequency_below_which_heat_is_carried_in_100_nm_grains_cm-1": {"50%": 173, "90%": 474}, "percent_of_heat_by_the_lowest_three_branches_in_100_nm_grains": 69, "lattice_thermal_diffusivity_mm2_per_s": 15, "isochoric_heat_capacity_MJ_per_m3_K": 3.0, "heat_carriers": {"median_free_path_nm": 140, "median_speed_km_per_s": 5.7, "median_lifetime_ps": 25, "percent_of_heat_capacity_that_carries_half_the_heat": 0.99}, "frequency_below_which_heat_is_carried_cm-1": {"50%": 132, "90%": 222}, "percent_of_heat_by_frequency_cm-1": {"0 to 100": 37, "100 to 150": 27, "150 to 200": 19, "200 to 250": 9, "250 to 300": 1, "300 to 350": 0, "350 to 400": 1, "400 to 450": 1, "450 to 500": 2, "over 500": 4}, "percent_of_heat_by_branch": {"1": 26, "2": 27, "3": 30, "4": 3, "5": 4, "6": 1, "7 to 36": 8}, "modes_that_carry_the_most_heat": [{"branch": 3, "at": "q = (1/11, 0, 1/7)", "equivalent_wavevectors": 12, "frequency_cm-1": 95, "speed_km_per_s": 8.4, "lifetime_ps": 49, "percent_of_heat": 6.0}, {"branch": 3, "at": "q = (1/11, 0, 0)", "equivalent_wavevectors": 6, "frequency_cm-1": 73, "speed_km_per_s": 8.6, "lifetime_ps": 62, "percent_of_heat": 4.9}, {"branch": 1, "at": "q = (1/11, 0, 1/7)", "equivalent_wavevectors": 12, "frequency_cm-1": 65, "speed_km_per_s": 6.0, "lifetime_ps": 58, "percent_of_heat": 3.6}, {"branch": 2, "at": "q = (1/11, 0, 0)", "equivalent_wavevectors": 6, "frequency_cm-1": 52, "speed_km_per_s": 6.3, "lifetime_ps": 81, "percent_of_heat": 3.4}, {"branch": 2, "at": "q = (1/11, 0, 1/7)", "equivalent_wavevectors": 12, "frequency_cm-1": 67, "speed_km_per_s": 6.1, "lifetime_ps": 52, "percent_of_heat": 3.4}, {"branch": 1, "at": "q = (1/11, 0, 0)", "equivalent_wavevectors": 6, "frequency_cm-1": 52, "speed_km_per_s": 6.2, "lifetime_ps": 76, "percent_of_heat": 3.1}, {"branch": 3, "at": "q = (1/11, 0, 2/7)", "equivalent_wavevectors": 12, "frequency_cm-1": 135, "speed_km_per_s": 7.5, "lifetime_ps": 33, "percent_of_heat": 2.5}, {"branch": 3, "at": "q = (1/11, 1/11, 1/7)", "equivalent_wavevectors": 12, "frequency_cm-1": 134, "speed_km_per_s": 7.5, "lifetime_ps": 31, "percent_of_heat": 2.5}], "heat_capacity_weighted_anharmonic_linewidth_percent_of_frequency": 0.37, "cubic_forces_at_classical_thermal_displacements_percent_of_harmonic": 11, "four_phonon_percent_of_heat_carrying_phonons_scattering": 2, "tunnelling_percent_of_conductivity": 0}, "structure": {"cell": {"a": 4.307, "c": 7.08}, "sites": [["Cr", "4f", "1/3", "2/3", 0.0646], ["Be", "2a", 0, 0, 0], ["Be", "6h", 0.8318, 0.6636, 0.25]], "relaxed_in": "r²SCAN", "starting_structure": "a calculated one from the Materials Project"}, "ground_state": {"method": "r²SCAN", "program": "dft", "energy_above_hull_meV_per_atom": 12, "magnetic_order": "antiferromagnetic"}, "notes_on_the_results": {"notes": ["The conductivity would be 2% higher without four-phonon scattering, and unchanged in the relaxation-time approximation.", "Our own correction for the longest sound waves, which phono3py's mesh samples poorly, gives 13% of the conductivity.", "By the fitted force constants, the lowest optical mode at Γ is 214 cm⁻¹, moving the atoms mostly perpendicular to c, with 97% of its kinetic energy on Cr; and the lowest mode of the waves that double the cell, at A, is 141 cm⁻¹, moving the atoms mostly perpendicular to c, with 82% of its kinetic energy on Cr and 18% on Be (13% on Be2). A mode can be low because its atoms are heavy, so these shares needn't show which atom is held most loosely.", "A separate calculation of its harmonic spectrum, by frozen waves, found no imaginary mode at its own wavevectors.", "The remaining notes are on the crystal's structure and ground state.", "The crystal lies 12 meV per atom above another structure of this formula, one from our own calculations in space group Fd-3m."]}, "run_times": {"this_property": ["Drawing of randomly displaced supercells: 1 s on 4 vCPUs (Intel Xeon).", "r²SCAN single point, 66 runs (spin-polarised): from 9 s (36 atoms, 16 k-points) to 47 s (60 atoms, 48 k-points) on 16 vCPUs, summing to 18 min.", "PBEsol+U single point, 3 runs (12 atoms, spin-polarised): from 8 s (108 k-points) to 18 s (600 k-points) on 4 vCPUs (AMD EPYC), summing to 39 s.", "PBEsol+U relaxation (12 atoms, 196 k-points, spin-polarised, 7 steps): 21 s on 4 vCPUs (AMD EPYC).", "PBEsol+U single point with band energies, 3 runs (12 atoms, 405 k-points, spin-polarised): from 15 s (bands at 21 k-points) to 28 s (bands at 97 k-points) on 4 vCPUs (AMD EPYC), summing to 59 s.", "PBEsol+U DFPT permittivity and Born charges with their ground state (12 atoms, 245 k-points, further k-points of its own for the field's response, spin-polarised): 39 s on 16 vCPUs (AMD EPYC).", "phono3py and FourPhonon, phonon Boltzmann transport with three-phonon scattering and randomly sampled four-phonon processes, after a fit of force constants to given forces (12 atoms, 847 three-phonon q-points): 4.8 min on 16 vCPUs (Intel Xeon).", "Together these used 6.3 vCPU-hours."]}}